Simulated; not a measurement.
{"property": "hyperfine couplings of a paramagnetic defect, as ESR and ENDOR would see them", "host": "4H-SiC", "formula": "SiC", "defect": "Ge on a site of Si next to a vacancy of C", "symbol": "Ge_Si–v_C", "charge": -1, "spin_S": "1/2", "lies_on": "the hexagonal site of C and the hexagonal site of Si", "method": "Every coupling is calculated by DFT, and not measured, in the plane-wave PAW program VASP 6.6.1 (a patched build), with the tensors as in Szász, Hornos, Marsman and Gali (Phys. Rev. B 88, 075202). Each is under its method's name: the screened hybrid HSE06; DD-PBE0, an unscreened hybrid with a share of 1/ε∞ = 0.151 of exact exchange (with ε∞ from r²SCAN in our DFT code); the meta-GGA r²SCAN; or the GGA PBEsol. With less exact exchange a trapped carrier tends to spread further. The cell has 160 sites, on r²SCAN's lattice from our DFT code, with the Γ point alone, a cutoff of 400 eV and the PAW files C, Ge_d_GW and Si_GW. The starting structure and the spin came from an earlier search over sites, shapes and spins, in r²SCAN and HSE06 in our DFT code. HSE06 relaxed it at that spin, aiming at forces under 0.05 eV/Å. Each method was then made self-consistent at that one structure and spin, from HSE06's orbitals. To show the one k-point's error, which is probably smaller in the hybrids, PBEsol was also run on a 2×2×2 Monkhorst–Pack mesh. The contact term includes VASP's perturbative term for the core's polarisation at C, which VASP finds with a GGA's potential in every method. It leaves out the frozen core's polarisation at Ge and Si. The calculation is scalar-relativistic, with no spin–orbit coupling, and so has no g shift and no orbital term. It has no vibrations either. Nuclear spins, moments and abundances are from EasySpin's table, after Stone (IAEA INDC(NDS)-0658 and 0650).", "lab_check": "For nuclei other than transition-metal guests' own, the method passed its check against 73 measured couplings of 45 centres: HSE06's median error in a coupling's size was 7%, with 65 within 30%. DD-PBE0's was 7%, r²SCAN's 10% and PBEsol's 19%. HSE06's median error in 16 measured quadrupole couplings' sizes was 8%, and 58 of 71 centres had the point group of their source's model. Signs weren't checked, and many of the measured values were read from abstracts or from others' tables. Another 8 measured centres have no finished calculation.", "known_error": "In tests in HSE06 on a few centres, the largest coupling of the atom with the most spin changed by up to 7% in a cell twice as large (5 centres, in SiC, AlN, Si₃N₄ and HfO₂), by up to 3% with a higher cutoff and finer grids (9 centres), and by under 1% when relaxed further (10). In the first two of those tests, weaker couplings changed by up to 11% and 6%. All of those were at the Γ point. For five more centres in smaller cells of InGaZnO₄, In₂O₃ and ZnO, three of them at a mean-value point, the higher cutoff and finer grids changed none by over 4%. In narrower gaps the spin reaches further, and the errors are larger: for Se⁺ in Si, in PBEsol, 512 sites on a mesh changed the nearest Si's coupling by about 20%, and a weaker one by over a factor of two. Each PAW file was tested on a few small radicals or free ions, against all-electron X2C in PySCF in the same functional, with the coupling's operator by our own code. Each isotope below has VASP's error in a for the worst test with s-like spin, and for the worst with pure p or d spin, whose a comes from polarisation alone, where there was such a test. Those errors are percentages of the all-electron HSE06 value, and a positive one lies on the side away from zero. With p or d spin, much of r²SCAN's and PBEsol's difference from HSE06 in a is this error in the core's treatment, so b and the atoms' spins compare the functionals more fairly. The field gradients weren't tested in that way. Quadrupole couplings of B, Zn, Ga, Ge and In may be somewhat off. Searching 61 defects again, with three times the random moves, found a lower state at 7 of their 183 stable charges (4%).", "definitions": "Couplings are for H = S·A·I, with the state's whole spin S, and include the sign of the isotope's magnetic moment. The isotropic part a is the contact term. The axial part b is half of the dipolar principal value of largest size, so an axial tensor has a + 2b along its axis and a − b across it. At g = 2, 28.0 MHz splits a line by 1 mT. Vzz is the electric field gradient's principal value of largest size, and η is |Vxx − Vyy|/|Vzz|. In the methods other than HSE06, b and Vzz are from the principal values whose axes lie nearest to HSE06's. An atom's spin is the net spin, in electrons, of all the space that is nearer to it than to any other atom, so a vacancy's is shared among its neighbours. The parts by angular momentum are those within its PAW sphere, which misses much of a diffuse orbital and can take in some of a neighbour's. Places are in Å from the defect's middle. They and the axes are in the Cartesian frame of the primitive cell below. A small v is a vacancy.", "structure_in_HSE06": {"in_words": "One Ge lies on a 4-fold site of Si, with 3 C at 1.99 to 2.02 Å. A 4-fold site of C is empty, 1.80 Å from the Ge. Of the host's other atoms, these have drawn together: Si–Si from 3.08 to 2.56 Å.", "atoms_as_element_x_y_z_spin": ["Ge 0.02 -0.01 -0.90 0.09", "Si -0.18 1.55 1.58 0.07", "Si -1.52 -0.64 1.60 0.07", "Si 1.54 -0.86 1.51 0.37", "C 1.60 -0.92 -1.69 0.00", "C -0.03 1.84 -1.68 0.02", "C -1.61 -0.90 -1.67 0.03"]}, "spin_on_all_atoms_by_element": {"HSE06": {"C": 0.3, "Ge": 0.09, "Si": 0.61}, "DD-PBE0": {"C": 0.31, "Ge": 0.08, "Si": 0.61}, "r²SCAN": {"C": 0.3, "Ge": 0.08, "Si": 0.61}, "PBEsol": {"C": 0.33, "Ge": 0.07, "Si": 0.6}, "PBEsol on the mesh": {"C": 0.32, "Ge": 0.09, "Si": 0.59}}, "isotopes": {"⁷³Ge": {"I": "9/2", "γ/2π_MHz/T": -1.49, "Q_barn": -0.19, "natural_abundance_percent": 7.73, "tests_on_radicals": {"with s-like spin": {"all_electron_a_in_HSE06_MHz": -209, "VASP's_error_percent": {"HSE06": -3, "r²SCAN": -4, "PBEsol": 0}}, "with pure p spin": {"all_electron_a_in_HSE06_MHz": -60.2, "VASP's_error_percent": {"HSE06": -12, "r²SCAN": -18, "PBEsol": 1}}, "VASP's_error_in_b_in_HSE06_percent": -1}}, "²⁹Si": {"I": "1/2", "γ/2π_MHz/T": -8.465, "natural_abundance_percent": 4.6832, "tests_on_radicals": {"with s-like spin": {"all_electron_a_in_HSE06_MHz": -416, "VASP's_error_percent": {"HSE06": 1, "r²SCAN": -5, "PBEsol": 2}}, "with pure p spin": {"all_electron_a_in_HSE06_MHz": -145, "VASP's_error_percent": {"HSE06": 3, "r²SCAN": -15, "PBEsol": 8}}, "VASP's_error_in_b_in_HSE06_percent": -1}}, "¹³C": {"I": "1/2", "γ/2π_MHz/T": 10.708, "natural_abundance_percent": 1.07, "tests_on_radicals": {"with s-like spin": {"all_electron_a_in_HSE06_MHz": 288, "VASP's_error_percent": {"HSE06": 1, "r²SCAN": 9, "PBEsol": 5}}, "with pure p spin": {"all_electron_a_in_HSE06_MHz": 83.2, "VASP's_error_percent": {"HSE06": 5, "r²SCAN": 40, "PBEsol": 19}}, "VASP's_error_in_b_in_HSE06_percent": 3}}}, "about_the_shells": "No symmetry was imposed on the runs. The approximate point group has those of the crystal's operations that keep the nearby atoms within 0.07 Å (0.2 Å in a flexible network, if its bonds match), and the main spins and their couplings within 15%, in HSE06 or on a mesh if one was run. Spins and tensors are averaged over it, since the supercell and its k-point often have less symmetry than the defect. Where they split like nuclei by more than that, the group found is too low. A shell is the nuclei of one element that lie about as far from the defect's middle and whose principal values match within about 5% of the largest, by symmetry or by chance. Its values are their mean, and its place, neighbours and axis are those of one of them. Only the defect's own atoms, those with the most spin and the most strongly coupled are given, and none that lies nearly as close to the defect's image in the next cell. The values are for one frozen structure, whose spin can be gathered on fewer atoms than ESR finds. A real centre that hops or tunnels between like distortions shows their average, and one on another of the host's sites may differ.", "shells": [{"nucleus": "⁷³Ge", "count": 1, "role": "the defect's own", "place_Å": "0.02 -0.01 -0.90", "from_the_nearest_atom_with_the_most_spin_Å": 2.97, "neighbours": "3 C at 1.99 to 2.02 Å", "spin_on_each_atom": {"HSE06": 0.085, "DD-PBE0": 0.083, "r²SCAN": 0.082, "PBEsol": 0.075, "PBEsol on the mesh": 0.087}, "spin_in_its_sphere_in_HSE06": {"s": 0.019, "p": 0.03, "d": 0.004}, "isotropic_a_MHz": {"HSE06": -67.1, "DD-PBE0": -62.3, "r²SCAN": -64.6, "PBEsol": -49.6, "PBEsol on the mesh": -65.4}, "axial_b_MHz": {"HSE06": -4.14, "DD-PBE0": -3.91, "r²SCAN": -4.16, "PBEsol": -3.21, "PBEsol on the mesh": -3.84}, "principal_values_in_HSE06_MHz": [-75.4, -63.2, -62.8], "axis_of_b_in_HSE06": "-0.30 0.13 0.94", "quadrupole_coupling_eQVzz/h_MHz": {"HSE06": 43.3, "DD-PBE0": 41.2, "r²SCAN": 42.4, "PBEsol": 36.5, "PBEsol on the mesh": 34.5}, "η_in_HSE06": 0.29}, {"nucleus": "²⁹Si", "count": 1, "role": "the one with the most spin in HSE06", "place_Å": "1.54 -0.86 1.51", "neighbours": "3 C at 1.88 to 1.91 Å", "spin_on_each_atom": {"HSE06": 0.367, "DD-PBE0": 0.355, "r²SCAN": 0.369, "PBEsol": 0.324, "PBEsol on the mesh": 0.318}, "spin_in_its_sphere_in_HSE06": {"s": 0.049, "p": 0.136, "d": 0.003}, "isotropic_a_MHz": {"HSE06": -441, "DD-PBE0": -419, "r²SCAN": -468, "PBEsol": -380, "PBEsol on the mesh": -371}, "axial_b_MHz": {"HSE06": -45.5, "DD-PBE0": -44.0, "r²SCAN": -45.2, "PBEsol": -40.0, "PBEsol on the mesh": -39.0}, "principal_values_in_HSE06_MHz": [-532, -397, -394], "axis_of_b_in_HSE06": "0.81 -0.54 0.23"}, {"nucleus": "¹³C", "count": 1, "place_Å": "1.52 -0.89 3.43", "from_the_nearest_atom_with_the_most_spin_Å": 1.91, "neighbours": "4 Si at 1.88 to 1.91 Å", "spin_on_each_atom": {"HSE06": 0.06, "DD-PBE0": 0.059, "r²SCAN": 0.058, "PBEsol": 0.057, "PBEsol on the mesh": 0.06}, "spin_in_its_sphere_in_HSE06": {"s": 0.007, "p": 0.024}, "isotropic_a_MHz": {"HSE06": 47.1, "DD-PBE0": 45.7, "r²SCAN": 52.1, "PBEsol": 42.7, "PBEsol on the mesh": 38.5}, "core's_part_of_a_in_HSE06_MHz": -3.88, "axial_b_MHz": {"HSE06": 4.79, "DD-PBE0": 4.71, "r²SCAN": 4.79, "PBEsol": 4.39, "PBEsol on the mesh": 4.85}, "principal_values_in_HSE06_MHz": [56.6, 42.6, 42.0], "axis_of_b_in_HSE06": "0.46 -0.31 0.83"}, {"nucleus": "²⁹Si", "count": 1, "place_Å": "-1.52 -0.64 1.60", "from_the_nearest_atom_with_the_most_spin_Å": 3.07, "neighbours": "3 C at 1.89 to 2.00 Å and 1 Si at 2.56 Å", "spin_on_each_atom": {"HSE06": 0.072, "DD-PBE0": 0.072, "r²SCAN": 0.071, "PBEsol": 0.074, "PBEsol on the mesh": 0.064}, "spin_in_its_sphere_in_HSE06": {"s": 0.005, "p": 0.01, "d": 0.009}, "isotropic_a_MHz": {"PBEsol": -51.4, "PBEsol on the mesh": -34.8}, "axial_b_MHz": {"HSE06": -4.81, "DD-PBE0": -4.82, "r²SCAN": -5.42, "PBEsol": -4.88, "PBEsol on the mesh": -3.08}, "principal_values_in_HSE06_MHz": [-52.6, -39.6, -36.8], "axis_of_b_in_HSE06": "0.41 0.72 -0.55"}, {"nucleus": "²⁹Si", "count": 1, "place_Å": "3.06 -1.77 4.04", "from_the_nearest_atom_with_the_most_spin_Å": 3.09, "neighbours": "4 C at 1.88 to 1.90 Å", "spin_on_each_atom": {"HSE06": 0.023, "DD-PBE0": 0.024, "r²SCAN": 0.023, "PBEsol": 0.025, "PBEsol on the mesh": 0.025}, "spin_in_its_sphere_in_HSE06": {"s": 0.004, "p": 0.008, "d": 0.003}, "isotropic_a_MHz": {"HSE06": -32.2, "DD-PBE0": -32.0, "r²SCAN": -33.9, "PBEsol": -31.6, "PBEsol on the mesh": -31.5}, "axial_b_MHz": {"HSE06": -3.1, "DD-PBE0": -3.08, "r²SCAN": -3.23, "PBEsol": -2.97, "PBEsol on the mesh": -2.96}, "principal_values_in_HSE06_MHz": [-38.4, -29.5, -28.6], "axis_of_b_in_HSE06": "0.89 -0.46 0.01"}, {"nucleus": "¹³C", "count": 1, "place_Å": "-1.58 2.66 0.89", "from_the_nearest_atom_with_the_most_spin_Å": 4.74, "neighbours": "4 Si at 1.87 to 1.91 Å", "spin_on_each_atom": {"HSE06": 0.038, "DD-PBE0": 0.038, "r²SCAN": 0.039, "PBEsol": 0.04, "PBEsol on the mesh": 0.034}, "spin_in_its_sphere_in_HSE06": {"s": 0.004, "p": 0.021}, "isotropic_a_MHz": {"HSE06": 23.3, "DD-PBE0": 22.6, "r²SCAN": 26.6, "PBEsol": 21.8, "PBEsol on the mesh": 26.4}, "core's_part_of_a_in_HSE06_MHz": -3.97, "axial_b_MHz": {"HSE06": 3.95, "DD-PBE0": 4.0, "r²SCAN": 4.07, "PBEsol": 4.11, "PBEsol on the mesh": 3.12}, "principal_values_in_HSE06_MHz": [31.2, 19.4, 19.3], "axis_of_b_in_HSE06": "-0.65 0.72 -0.23"}, {"nucleus": "¹³C", "count": 1, "place_Å": "-3.15 0.04 0.89", "from_the_nearest_atom_with_the_most_spin_Å": 4.81, "neighbours": "4 Si at 1.87 to 1.89 Å", "spin_on_each_atom": {"HSE06": 0.033, "DD-PBE0": 0.033, "r²SCAN": 0.034, "PBEsol": 0.035, "PBEsol on the mesh": 0.032}, "spin_in_its_sphere_in_HSE06": {"s": 0.003, "p": 0.016}, "isotropic_a_MHz": {"HSE06": 21.4, "DD-PBE0": 20.9, "r²SCAN": 24.9, "PBEsol": 20.1, "PBEsol on the mesh": 19.2}, "core's_part_of_a_in_HSE06_MHz": -2.97, "axial_b_MHz": {"HSE06": 3.13, "DD-PBE0": 3.19, "r²SCAN": 3.36, "PBEsol": 3.33, "PBEsol on the mesh": 3.04}, "principal_values_in_HSE06_MHz": [27.7, 18.4, 18.2], "axis_of_b_in_HSE06": "0.96 -0.15 0.24"}, {"nucleus": "²⁹Si", "count": 1, "place_Å": "-0.18 1.55 1.58", "from_the_nearest_atom_with_the_most_spin_Å": 2.96, "neighbours": "3 C at 1.91 to 2.02 Å and 1 Si at 2.56 Å", "spin_on_each_atom": {"HSE06": 0.074, "DD-PBE0": 0.075, "r²SCAN": 0.074, "PBEsol": 0.076, "PBEsol on the mesh": 0.074}, "spin_in_its_sphere_in_HSE06": {"s": -0.001, "p": 0.001, "d": 0.015}, "isotropic_a_MHz": {"PBEsol": 2.8, "PBEsol on the mesh": -4.98}, "axial_b_MHz": {"HSE06": -2.04, "DD-PBE0": -2.0, "r²SCAN": -2.35, "PBEsol": -1.89, "PBEsol on the mesh": -1.85}, "principal_values_in_HSE06_MHz": [16.2, 15.7, 9.83], "axis_of_b_in_HSE06": "0.82 0.24 0.52"}], "agreement_between_methods": {"about": "Each is against HSE06. The overlap is 1 − Σ|s − s′|/Σ(|s| + |s′|) over all atoms, and is 1 where their spins are the same. The counts and the mean are over the shells above that have a principal value of 5 MHz or more in HSE06, and the mean is of the changes' sizes, in the principal value whose axis lies nearest to that of HSE06's largest.", "DD-PBE0": {"overlap_of_the_atoms'_spins": 0.98, "shells_with_the_same_sign_of_a": "8 of 8", "same_strongest_shell": true, "mean_change_in_the_largest_principal_value_percent": 4}, "r²SCAN": {"overlap_of_the_atoms'_spins": 0.98, "shells_with_the_same_sign_of_a": "8 of 8", "same_strongest_shell": true, "mean_change_in_the_largest_principal_value_percent": 9}, "PBEsol": {"overlap_of_the_atoms'_spins": 0.94, "shells_with_the_same_sign_of_a": "8 of 8", "same_strongest_shell": true, "mean_change_in_the_largest_principal_value_percent": 19}}, "host_crystal": {"space_group": "P6_3mc", "primitive_cell_Å": ["3.0779 0.0000 0.0000", "-1.5390 2.6655 0.0000", "0.0000 0.0000 10.0772"], "supercell_matrix": [[0, 4, 0], [2, -1, -1], [-5, -2, 0]], "nearest_image_Å": 12.3}, "run_times": ["a rough start in PBEsol or PBEsol+U, an HSE06 relaxation, and the couplings in HSE06 and then in the three other methods, and in PBEsol on a mesh, in VASP (159 atoms): 3,501 s on 16 vCPUs (AMD EPYC)."]}